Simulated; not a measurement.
{"series": "Wet etching of [Ga(OH)₃–OSi(OH)₃]⁻, with 3 further water molecules", "what_changes": "the etchant", "about": "These values are gathered from the members' own records, and the series may have further members that aren't given here. A pair of members is compared in the methods that have both. The methods disagree on it if two put it in opposite orders, each by more than any stated margin, and it's otherwise too close to tell if one is within that margin. Signs are counted likewise. A percentage is null where the mean size is within the margin. Agreement between methods doesn't show that they're right.", "quantities": [{"quantity": "the free-energy barrier at 25 °C, in kJ/mol, as the largest rise from the separate reactants, their complex or an intermediate", "methods_and_checks": ["Each cluster is a free molecule, whose name gives the bond that breaks after a dash, or as atoms 1 and 2 of its SMILES, and one step's rate isn't a film's etch rate. The functionals' values are def2-TZVPD single points by PySCF 2.15.1, in SMD water unless another continuum is named, on B3LYP-D4's structures, which a learned potential proposed, and with B3LYP-D4's vibrations. Any CCSD(T) is Psi4 1.11's DLPNO, with MP2's correction to the basis limit and ωB97M-V's solvation. The separate reactants are the cluster alone, and the etchant with its waters, each at 1 mol/L but for water, which is pure. Every method's barrier is along the path whose top is the lowest found by ωB97M-V, though it may start from a minimum beside that path, and every method's highest free energy is on that same path, which needn't be the lowest by the other methods. These calculations missed their check against measurements. ωB97M-V's barriers are 13 kJ/mol (17%) off on average for molecules in water, and order 49 of 53 clearly different pairs rightly, but its differences are about as far off as the measured ones are large. Against films' etch rates it's 27 kJ/mol (30%) off for Si, Ge and their compounds, and 44 (54%) too low for metals' oxides. It orders only 24 of 35 clear pairs of films rightly, and wrongly makes nitride faster than silica in dilute HF, and Ge slower than Si in H₂O₂.", "A metal starts with at most four neighbours here, fewer than it has in many solids, and so may react far more easily than its film. Its levels include its uptake of water, which is taken to be fast, so they aren't like for like with a nonmetal's. It can take up only the case's own few waters, which it shares with any second metal, so it may still have too few.", {"for": ["OH⁻", "H₃O⁺ (hydrolysis)"], "about": "Water's own path also runs in such a bath, so a barrier above water's doesn't mean that this etchant slows the step."}, {"for": ["HF with H₃O⁺", "HCl"], "about": "The etchant's parts start together, and the cost of bringing them together from a dilute bath is left out."}], "members": [{"member": "water", "note": "Hydrolysis.", "ωB97M-V": 72.7}, {"member": "OH⁻", "note": "Hydrolysis. Its record lists a doubt.", "ωB97M-V": 29.3, "PBE0-D3(BJ)": 36.7, "r²SCAN-D4": 31.5, "LC-ωPBE-D3(BJ)": 33.4, "ωB97M-V in C-PCM": 33.3}, {"member": "H₃O⁺ (hydrolysis)", "note": "Hydrolysis.", "ωB97M-V": 32.6, "PBE0-D3(BJ)": 36.3, "r²SCAN-D4": 33.2, "LC-ωPBE-D3(BJ)": 35.7, "ωB97M-V in C-PCM": 30.4}, {"member": "HF", "note": "Binding first.", "ωB97M-V": 56.7, "PBE0-D3(BJ)": 56.2, "r²SCAN-D4": 43.2, "LC-ωPBE-D3(BJ)": 57.0, "ωB97M-V in C-PCM": 55.2}, {"member": "F⁻", "note": "Binding first. Its record lists a doubt.", "ωB97M-V": 59.3, "PBE0-D3(BJ)": 59.1, "r²SCAN-D4": 48.1, "ωB97M-V in C-PCM": 49.1}, {"member": "HF₂⁻", "note": "Binding first. Its record lists a doubt.", "ωB97M-V": 36.7, "PBE0-D3(BJ)": 39.9, "LC-ωPBE-D3(BJ)": 46.3, "ωB97M-V in C-PCM": 39.3}, {"member": "HF with H₃O⁺", "note": "Binding first. Its zero leaves out the coming together of HF and H₃O⁺ from a dilute bath, whose free energy is +21 kJ/mol by ωB97M-V at 1 mol/L, from three waters round each.", "ωB97M-V": 27.9, "PBE0-D3(BJ)": 24.6, "r²SCAN-D4": 25.9, "LC-ωPBE-D3(BJ)": 26.5, "ωB97M-V in C-PCM": 32.1}, {"member": "H₃PO₄", "note": "Binding first.", "ωB97M-V": 36.5, "PBE0-D3(BJ)": 38.8, "r²SCAN-D4": 36.3, "LC-ωPBE-D3(BJ)": 38.5, "ωB97M-V in C-PCM": 52.8}, {"member": "HCl", "note": "Binding first. Its zero leaves out the coming together of Cl⁻ and H₃O⁺ from a dilute bath, whose free energy is +22 kJ/mol by ωB97M-V at 1 mol/L, from three waters round each. Its record lists a doubt.", "ωB97M-V": 43.8, "PBE0-D3(BJ)": 44.1, "r²SCAN-D4": 34.3, "LC-ωPBE-D3(BJ)": 45.4, "ωB97M-V in C-PCM": 39.3}, {"member": "H₂O₂, keeping its O–O bond", "note": "Binding first.", "ωB97M-V": 66.9, "PBE0-D3(BJ)": 63.9, "r²SCAN-D4": 49.4, "LC-ωPBE-D3(BJ)": 67.9, "ωB97M-V in C-PCM": 69.1}]}, {"quantity": "the path's highest free energy above the separate reactants at 25 °C, in kJ/mol", "methods_and_checks": ["Each cluster is a free molecule, whose name gives the bond that breaks after a dash, or as atoms 1 and 2 of its SMILES, and one step's rate isn't a film's etch rate. The functionals' values are def2-TZVPD single points by PySCF 2.15.1, in SMD water unless another continuum is named, on B3LYP-D4's structures, which a learned potential proposed, and with B3LYP-D4's vibrations. Any CCSD(T) is Psi4 1.11's DLPNO, with MP2's correction to the basis limit and ωB97M-V's solvation. The separate reactants are the cluster alone, and the etchant with its waters, each at 1 mol/L but for water, which is pure. Every method's barrier is along the path whose top is the lowest found by ωB97M-V, though it may start from a minimum beside that path, and every method's highest free energy is on that same path, which needn't be the lowest by the other methods. These calculations missed their check against measurements. ωB97M-V's barriers are 13 kJ/mol (17%) off on average for molecules in water, and order 49 of 53 clearly different pairs rightly, but its differences are about as far off as the measured ones are large. Against films' etch rates it's 27 kJ/mol (30%) off for Si, Ge and their compounds, and 44 (54%) too low for metals' oxides. It orders only 24 of 35 clear pairs of films rightly, and wrongly makes nitride faster than silica in dilute HF, and Ge slower than Si in H₂O₂.", "A metal starts with at most four neighbours here, fewer than it has in many solids, and so may react far more easily than its film. Its levels include its uptake of water, which is taken to be fast, so they aren't like for like with a nonmetal's. It can take up only the case's own few waters, which it shares with any second metal, so it may still have too few.", {"for": ["OH⁻", "H₃O⁺ (hydrolysis)"], "about": "Water's own path also runs in such a bath, so a barrier above water's doesn't mean that this etchant slows the step."}, {"for": ["HF with H₃O⁺", "HCl"], "about": "The etchant's parts start together, and the cost of bringing them together from a dilute bath is left out."}], "members": [{"member": "water", "ωB97M-V": 70.5}, {"member": "OH⁻", "ωB97M-V": 24.6, "PBE0-D3(BJ)": 31.7, "r²SCAN-D4": 20.2, "LC-ωPBE-D3(BJ)": 33.4, "ωB97M-V in C-PCM": 26.2}, {"member": "H₃O⁺ (hydrolysis)", "ωB97M-V": 7.8, "PBE0-D3(BJ)": 4.7, "r²SCAN-D4": 2.1, "LC-ωPBE-D3(BJ)": 13.3, "ωB97M-V in C-PCM": -8.2}, {"member": "HF", "ωB97M-V": 32.5, "r²SCAN-D4": 13.4, "ωB97M-V in C-PCM": 20.0}, {"member": "F⁻", "ωB97M-V": 59.3, "PBE0-D3(BJ)": 59.1, "r²SCAN-D4": 48.1, "ωB97M-V in C-PCM": 49.1}, {"member": "HF₂⁻", "ωB97M-V": 36.7, "PBE0-D3(BJ)": 38.3, "LC-ωPBE-D3(BJ)": 46.3, "ωB97M-V in C-PCM": 29.8}, {"member": "HF with H₃O⁺", "ωB97M-V": -26.8, "PBE0-D3(BJ)": -25.0, "r²SCAN-D4": -27.5, "LC-ωPBE-D3(BJ)": -21.8, "ωB97M-V in C-PCM": -41.2}, {"member": "H₃PO₄", "ωB97M-V": 2.6, "PBE0-D3(BJ)": -3.4, "r²SCAN-D4": -8.7, "LC-ωPBE-D3(BJ)": 4.3, "ωB97M-V in C-PCM": -1.3}, {"member": "HCl", "ωB97M-V": -4.1, "PBE0-D3(BJ)": -6.9, "r²SCAN-D4": -13.6, "LC-ωPBE-D3(BJ)": -0.7, "ωB97M-V in C-PCM": -24.4}, {"member": "H₂O₂, keeping its O–O bond", "ωB97M-V": 66.8, "PBE0-D3(BJ)": 57.6, "r²SCAN-D4": 37.0, "LC-ωPBE-D3(BJ)": 67.9, "ωB97M-V in C-PCM": 58.8}]}, {"quantity": "the free energy of the whole reaction with the neutral reagent, between separate molecules with no explicit water at 25 °C, in kJ/mol", "methods_and_checks": ["Each cluster is a free molecule, whose name gives the bond that breaks after a dash, or as atoms 1 and 2 of its SMILES, and one step's rate isn't a film's etch rate. The functionals' values are def2-TZVPD single points by PySCF 2.15.1, in SMD water unless another continuum is named, on B3LYP-D4's structures, which a learned potential proposed, and with B3LYP-D4's vibrations. Any CCSD(T) is Psi4 1.11's DLPNO, with MP2's correction to the basis limit and ωB97M-V's solvation. The separate reactants are the cluster alone, and the etchant with its waters, each at 1 mol/L but for water, which is pure.", "Against eight measured equilibria, ωB97M-V's net reactions are 28 kJ/mol (109%) too favourable for the four in which HF replaces a borate's OH, and 6 (47%) off on average for the rest.", {"for": ["HF"], "about": "Against the NBS tables (Wagman et al., J. Phys. Chem. Ref. Data 11, Suppl. 2, 1982), ωB97M-V in SMD hydrates a lone HF 14 kJ/mol (43%) too weakly, and a water 4 kJ/mol (16%) too strongly, which by itself makes the side with HF too high."}], "members": [{"member": "water", "ωB97M-V": 18.5, "PBE0-D3(BJ)": 19.9, "r²SCAN-D4": 20.0, "LC-ωPBE-D3(BJ)": 19.1, "CCSD(T)": 18.6, "ωB97M-V in C-PCM": 24.8}, {"member": "HF", "ωB97M-V": -33.8, "PBE0-D3(BJ)": -31.8, "r²SCAN-D4": -33.3, "LC-ωPBE-D3(BJ)": -34.6, "CCSD(T)": -31.0, "ωB97M-V in C-PCM": -31.0}, {"member": "H₃PO₄", "ωB97M-V": -35.5, "PBE0-D3(BJ)": -37.9, "r²SCAN-D4": -37.3, "LC-ωPBE-D3(BJ)": -36.8, "CCSD(T)": -35.7, "ωB97M-V in C-PCM": -41.4}, {"member": "HCl", "ωB97M-V": -58.6, "PBE0-D3(BJ)": -61.1, "r²SCAN-D4": -56.6, "LC-ωPBE-D3(BJ)": -56.7, "CCSD(T)": -57.4, "ωB97M-V in C-PCM": -56.0}, {"member": "H₂O₂, keeping its O–O bond", "ωB97M-V": 21.3, "PBE0-D3(BJ)": 24.1, "r²SCAN-D4": 21.1, "LC-ωPBE-D3(BJ)": 23.6, "CCSD(T)": 20.1, "ωB97M-V in C-PCM": 25.8}], "agreement": {"margin": 4.0, "all methods": {"on_each_member's_sign": {"agree": 5, "disagree": 0}, "on_each_pair's_order": {"agree": 8, "disagree": 0, "too_close_to_tell": 2}}, "PBE0-D3(BJ) against ωB97M-V": {"on_each_member's_sign": {"agree": 5, "disagree": 0}, "on_each_pair's_order": {"agree": 8, "disagree": 0, "too_close_to_tell": 2}, "mean_difference": 0.26, "mean_absolute_difference_as_percent_of_the_mean_size": 6.6, "mean_absolute_difference_in_changes_between_members_as_percent_of_their_mean_size": 7.0}, "r²SCAN-D4 against ωB97M-V": {"on_each_member's_sign": {"agree": 5, "disagree": 0}, "on_each_pair's_order": {"agree": 8, "disagree": 0, "too_close_to_tell": 2}, "mean_difference": 0.4, "mean_absolute_difference_as_percent_of_the_mean_size": 3.6, "mean_absolute_difference_in_changes_between_members_as_percent_of_their_mean_size": 4.3}, "LC-ωPBE-D3(BJ) against ωB97M-V": {"on_each_member's_sign": {"agree": 5, "disagree": 0}, "on_each_pair's_order": {"agree": 8, "disagree": 0, "too_close_to_tell": 2}, "mean_difference": 0.54, "mean_absolute_difference_as_percent_of_the_mean_size": 4.1, "mean_absolute_difference_in_changes_between_members_as_percent_of_their_mean_size": 4.6}, "CCSD(T) against ωB97M-V": {"on_each_member's_sign": {"agree": 5, "disagree": 0}, "on_each_pair's_order": {"agree": 8, "disagree": 0, "too_close_to_tell": 2}, "mean_difference": 0.54, "mean_absolute_difference_as_percent_of_the_mean_size": 3.3, "mean_absolute_difference_in_changes_between_members_as_percent_of_their_mean_size": 4.4}, "ωB97M-V in C-PCM against ωB97M-V": {"on_each_member's_sign": {"agree": 5, "disagree": 0}, "on_each_pair's_order": {"agree": 8, "disagree": 0, "too_close_to_tell": 2}, "mean_difference": 2.06, "mean_absolute_difference_as_percent_of_the_mean_size": 13.2, "mean_absolute_difference_in_changes_between_members_as_percent_of_their_mean_size": 12.3}}}]}